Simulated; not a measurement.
{"formula": "AuSnTe", "space_group": "Pca2_1", "property": "Mössbauer parameters", "of": {"nucleus": "119Sn"}, "method": {"name": "r²SCAN+rVV10", "program": "dft", "known_error": "In our tests its isomer shifts missed 27 measured ones by 0.12 mm/s on average, and its splittings were typically a quarter off, and too large for tin(II)."}, "notes": ["The parameters are for atoms at rest. Velocities are for the γ ray of 23.87 keV. The splitting has the sign of eQVzz, for the excited level's tabulated quadrupole moment Q of −132 mb (Stone, IAEA, INDC(NDS)-0833, 2021).", "The isomer shift is against CaSnO₃ or SnO₂, from the density at the nucleus by a straight line that is fitted to the measured shifts of 27 sites. How well it ranks similar crystals hasn't been tested.", "Spin–orbit coupling is left out, which can move the gradients at and beside Au, Sn and Te. In our tests it moved some heavy elements' by next to nothing, and Bi's in Bi₂Se₃ by over half."], "structure": {"cell": {"a": 6.75, "b": 6.772, "c": 6.774}, "sites": [["Au", "4a", 0.0081, 0.2401, 0], ["Sn", "4a", 0.1202, 0.1235, 0.3745], ["Te", "4a", 0.128, 0.6273, 0.1231]], "relaxed_in": "r²SCAN+rVV10", "starting_structure": "a calculated one from the Alexandria database"}, "values": {"sites": {"Sn": {"isomer_shift_mm_per_s": 2.56, "quadrupole_splitting_mm_per_s": -0.61, "Vzz_1e21_V_per_m2": 7.41, "asymmetry": 0.08, "Vzz_axis": "towards a neighbouring Te"}}}, "ground_state": {"method": "r²SCAN+rVV10", "program": "dft", "energy_above_hull_meV_per_atom": 19, "magnetic_order": "none"}, "notes_on_the_results": {"notes": ["By Löwdin's projections, Sn's valence shell holds 1.72 s and 2.39 p electrons, of which the p orbital along the axis of Vzz holds 0.70 electrons, and the two across it 0.84 each on average. These counts move charge from anions to cations, so they compare only between sites with like neighbours, and to about 0.03 electron. In our tests an imbalance of under 0.2 electron followed the gradient poorly. In a few test crystals an s electron was worth about +3.6 mm/s of shift, and a p electron −0.4.", "The remaining notes are on the crystal's structure and ground state.", "The crystal lies 19 meV per atom above another structure of this formula, one built by analogy with a form of PtSnTe, in space group P2_13."]}, "run_times": {"this_property": ["r²SCAN+rVV10 single point with electric field gradients, 2 runs (12 atoms): 20 s (288 k-points) and 33 s (588 k-points) on 16 vCPUs (AMD EPYC).", "r²SCAN+rVV10 single point (12 atoms, 288 k-points): 42 s on 16 vCPUs (Intel Xeon).", "Together these used 25 vCPU-minutes."]}}